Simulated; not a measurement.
{"formula": "C4H6BCrF5N2", "space_group": "C2/c", "property": "dielectric response", "method": {"name": "r²SCAN+rVV10 finite displacements for the vibrations and the Born charges, by forces and Berry phases, and HSE06 perturbation theory for the electronic permittivity, at 0 K, in its magnetic order", "program": "dft", "known_error": "In our tests of this method on magnetic insulators in which HSE06 gave a value, most of them with a U, the electronic permittivity was typically 5% from the measured one (12 crystals, whose mean errors reached 10%), and the static one typically 7% (15, many measured at room temperature, whose mean errors reached 21%), but no tested crystal was molecular or hydrogen-bonded or was made of layers or chains."}, "notes": ["Perturbation theory here doesn't take r²SCAN with spin, so the electronic permittivity is HSE06's, on the same structure.", "Harmonic stretches of bonds to H lie several per cent above the real ones.", "Any group that turns in the real crystal, and would add to the static permittivity, is held here in one orientation.", "The indices and the reflectance, at normal incidence, hold well below the gap and above the vibrations, and the polarisability is by Clausius and Mossotti's relation. A single permittivity is a mean over directions, and the single index and the reflectance follow from the mean electronic permittivity. The principal indices are listed lowest first, and the birefringence is their spread.", "Tensors have x along a and y in the plane of a and b, and a Born tensor is that of the atom at its site's listed position, with a row for each direction of the field. An element's sites are numbered in the structure's order.", "The listed frequencies are harmonic, at Γ and transverse, with each degenerate set given once. Stability away from Γ wasn't calculated.", "The remaining notes are on the crystal's structure and ground state.", "Without a U, the gap in r²SCAN+rVV10 of a compound with moments on an open d shell can be several times too narrow.", "r²SCAN+rVV10 can choose the wrong magnetic order, or give one to a crystal that really has none."], "caution": "Some of these results are doubtful; see the notes after them.", "structure": {"cell": {"a": 11.542, "b": 9.941, "c": 7.103, "beta": 91.32}, "sites": [["Cr", "4a", 0, 0, 0], ["B", "4e", 0, 0.3082, 0.25], ["C", "8f", 0.1668, 0.3239, 0.7541], ["C", "8f", 0.2423, 0.1089, 0.1421], ["N", "8f", 0.1666, 0.0581, 0.061], ["H", "8f", 0.0928, 0.3092, 0.8444], ["H", "8f", 0.141, 0.3844, 0.6323], ["H", "8f", 0.1985, 0.2261, 0.7082], ["F", "4e", 0, 0.9201, 0.25], ["F", "8f", 0.0503, 0.2247, 0.3918], ["F", "8f", 0.0865, 0.3867, 0.1732]], "relaxed_in": "r²SCAN+rVV10", "starting_structure": "a calculated one from the Open Quantum Materials Database"}, "values": {"static_permittivity": 4.3, "electronic_permittivity": 2.2, "ionic_permittivity": 2.1, "refractive_index": 1.48, "principal_refractive_indices": [1.416, 1.445, 1.587], "birefringence": 0.171, "reflectance_below_the_gap": 0.038, "electronic_polarisability_Å3_per_formula_unit": 13.9, "static_permittivity_tensor": [[4.84, 0, 0.34], [0, 4.01, 0], [0.34, 0, 4.05]], "electronic_permittivity_tensor": [[2.4, 0, 0.22], [0, 2.09, 0], [0.22, 0, 2.13]], "born_charges_e": [{"site": "Cr", "mean": 1.95, "tensor": [[1.3, 0.05, 0.15], [-0.01, 1.92, -0.06], [0.01, -0.23, 2.64]]}, {"site": "B", "mean": 2.41, "tensor": [[2.45, 0, -0.27], [0, 2.4, 0], [0.08, 0, 2.37]]}, {"site": "C1", "mean": -0.14, "tensor": [[-0.22, -0.15, -0.16], [-0.12, -0.09, -0.08], [-0.1, -0.08, -0.13]]}, {"site": "C2", "mean": 0.47, "tensor": [[0.52, 0.28, 0.26], [0.23, 0.43, 0.19], [0.21, 0.2, 0.46]]}, {"site": "N", "mean": -0.49, "tensor": [[-0.45, -0.15, -0.15], [-0.11, -0.52, -0.14], [-0.1, -0.14, -0.5]]}, {"site": "H1", "mean": 0.15, "tensor": [[0.14, -0.02, -0.04], [-0.01, 0.18, -0.06], [0, -0.03, 0.13]]}, {"site": "H2", "mean": 0.14, "tensor": [[0.14, -0.07, -0.01], [-0.05, 0.16, 0.05], [-0.01, 0.02, 0.14]]}, {"site": "H3", "mean": 0.11, "tensor": [[0.06, 0.04, -0.03], [0.03, 0.12, -0.02], [-0.04, -0.02, 0.15]]}, {"site": "F1", "mean": -1.07, "tensor": [[-0.57, 0, 0], [0, -0.73, 0], [0, 0, -1.92]]}, {"site": "F2", "mean": -0.98, "tensor": [[-0.72, 0.03, -0.11], [0.11, -1.14, 0.37], [-0.19, 0.4, -1.06]]}, {"site": "F3", "mean": -0.91, "tensor": [[-1.07, -0.37, 0.3], [-0.34, -0.92, 0.2], [0.19, 0.11, -0.74]]}], "infrared_active_frequencies_cm-1": [39, 49, 55, 62, 85, 93, 109, 116, 118, 124, 132, 135, 139, 148, 154, 178, 201, 223, 245, 254, 347, 350, 350, 357, 408, 408, 413, 421, 450, 512, 513, 522, 533, 764, 968, 974, 985, 1022, 1027, 1041, 1042, 1049, 1119, 1364, 1369, 1410, 1419, 1431, 1455, 2325, 2326, 3046, 3048, 3128, 3129, 3143, 3143], "permittivity_that_each_adds": [0.5, 0.04, 0.11, 0.04, 0.11, 0.1, 0.02, 0.09, 0.22, 0.04, 0.1, 0.01, 0.01, 0.01, 0.08, 0.06, 0.19, 0.02, 0.02, 0.03, 0.0, 0.02, 0.0, 0.0, 0.0, 0.0, 0.01, 0.0, 0.02, 0.0, 0.0, 0.01, 0.09, 0.0, 0.01, 0.0, 0.04, 0.01, 0.01, 0.02, 0.01, 0.03, 0.04, 0.0, 0.0, 0.0, 0.0, 0.0, 0.0, 0.0, 0.0, 0.0, 0.0, 0.0, 0.0, 0.0, 0.0], "other_optical_frequencies_cm-1": [23, 44, 63, 74, 89, 92, 107, 108, 120, 123, 130, 134, 142, 149, 155, 172, 234, 248, 265, 283, 346, 360, 402, 404, 416, 417, 513, 513, 514, 533, 765, 972, 974, 993, 1022, 1025, 1042, 1042, 1067, 1118, 1363, 1373, 1423, 1425, 1428, 1451, 2323, 2324, 3045, 3048, 3128, 3128, 3143, 3143], "highest_polar_longitudinal_frequency_cm-1": 3143}, "ground_state": {"method": "r²SCAN+rVV10", "program": "dft", "energy_above_hull_meV_per_atom": 231, "magnetic_order": "antiferromagnetic"}, "notes_on_the_results": {"notes": ["Of the 2.10 that the ions add to the mean permittivity, 0.50 comes from the vibration at 39 cm⁻¹ (kinetic energy 78% F), 0.22 from that at 118 cm⁻¹ (37% C, 36% F and 17% H) and 0.19 from that at 201 cm⁻¹ (38% N, 34% Cr and 18% C). The polar vibrations' mean frequency, weighted by what each adds and taken over inverse squares, is 67 cm⁻¹.", "The lowest optical vibration's kinetic energy is 65% F and 22% C, and the highest one's 91% H.", "The lowest vibration at Γ, at 23 cm⁻¹, is too near zero to tell whether the crystal would distort.", "The structure's symmetry forbids piezoelectricity.", "For comparison, the crystal was relaxed again and calculated wholly in PBEsol, with a U of 2.8 eV on Cr, without dispersion forces. Its volume there is 20.6% larger. Its gap on the k-mesh is then 3.17 eV. That gives a mean electronic permittivity of 2.11 and no firm static one, with the lowest vibration at 26 cm⁻¹. That relaxation, and any run in PBEsol with phonons or Berry phases, count in this record's times, but not in its values."]}, "run_times": {"this_property": ["r²SCAN+rVV10 finite-difference Γ-point phonons with their ground state (38 atoms, 36 k-points, spin-polarised): 25 min on 16 vCPUs (AMD EPYC).", "r²SCAN+rVV10 single point with Berry-phase polarisation, 58 runs (38 atoms, 4×4×4 k-mesh, spin-polarised): 28 to 46 s each on 16 vCPUs (AMD EPYC), summing to 35 min.", "HSE06 single point (38 atoms, 18 k-points, spin-polarised): 61 s on 16 vCPUs (AMD EPYC).", "HSE06 DFPT permittivity and Born charges with their ground state (38 atoms, 18 k-points, further k-points of its own for the field's response, spin-polarised): 6.3 min on 32 vCPUs (AMD EPYC).", "PBEsol+U single point, 2 runs (38 atoms, 24 k-points, spin-polarised): 9 to 10 s each on 16 vCPUs (AMD EPYC).", "PBEsol+U search for the lowest filling of the orbitals (38 atoms, 8 k-points, spin-polarised, light settings): 19 s on 4 vCPUs (AMD EPYC).", "PBEsol+U relaxation, 3 runs (38 atoms, spin-polarised): from 17 s (24 k-points, 2 steps) to 44 s (24 k-points, 14 steps) on 16 vCPUs (AMD EPYC), summing to 94 s.", "PBEsol+U single point with band energies, 2 runs (38 atoms, 90 k-points, spin-polarised): 46 s (bands at 97 k-points) and 53 s (bands at 111 k-points) on 16 vCPUs (AMD EPYC).", "PBEsol+U DFPT Γ-point phonons, permittivity and Born charges with their ground state (38 atoms, 24 k-points, further k-points of its own for the field's response, spin-polarised): 3.1 min on 16 vCPUs (AMD EPYC).", "Together these used 21 vCPU-hours."]}}